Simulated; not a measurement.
{"formula": "Pb4Zr3TiO12", "space_group": "Pm", "property": "thermal expansion", "method": {"name": "harmonic phonons by finite displacements in r²SCAN", "program": "Our DFT code for the forces and phonopy 4.13 for the interpolation, with our own scripts for the force constants and sums", "known_error": "In our tests of r²SCAN, 11 of 136 crystals with a measured structure had an imaginary mode, and in 7 crystals whose lowest mode was at 20i to 73i cm⁻¹, VASP's lay within 9 cm⁻¹ of it."}, "notes": ["Wavevectors q are in the reciprocal axes of the conventional cell.", "The vibrations are calculated without spin–orbit coupling, which can shift them with such heavy atoms.", "The remaining notes are on the crystal's structure and ground state.", "In a wide-gap oxide of Ti, V, Nb, Ta, Mo or W, the gap in r²SCAN is typically 0 to 15% below the measured edge of absorption, by our tests.", "With spin–orbit coupling a gap in r²SCAN is usually too narrow, so it needn't be nearer the real one than the gap without."], "caution": "Some of these results are doubtful; see the notes after them.", "values": {"mean_linear_expansion_at_300_K_1e-6_per_K": null}, "structure": {"cell": {"a": 4.212, "b": 11.591, "c": 5.823, "beta": 91.01}, "sites": [["Pb", "1a", 0, 0, 0], ["Pb", "1b", -0.0028, 0.5, -0.0048], ["Pb", "2c", 0.9923, 0.2619, 0.4875], ["Zr", "1a", 0.5539, 0, 0.4537], ["Zr", "2c", 0.552, 0.2543, 0.9497], ["Ti", "1b", 0.532, 0.5, 0.451], ["O", "1a", 0.0767, 0, 0.4091], ["O", "1b", 0.1089, 0.5, 0.4264], ["O", "2c", 0.0753, 0.2604, 0.916], ["O", "2c", 0.6038, 0.1205, 0.1707], ["O", "2c", 0.6057, 0.3793, 0.6688], ["O", "2c", 0.6053, 0.1352, 0.6739], ["O", "2c", 0.6121, 0.3836, 0.1927]], "relaxed_in": "r²SCAN", "starting_structure": "a calculated one from the Materials Project"}, "ground_state": {"method": "r²SCAN", "program": "our DFT code", "energy_above_hull_meV_per_atom": 31, "magnetic_order": "none"}, "notes_on_the_results": {"notes": ["No expansion was calculated, since the quasi-harmonic approximation needs every phonon to be real.", "There are imaginary modes at 1 of the 8 wavevectors that were calculated. The lowest calculated mode is 41i cm⁻¹ at q = (1/2, 0, 0). It has 99% of its kinetic energy on O. O moves furthest. So the crystal would distort at 0 K, unless zero-point motion prevents it. Heat can make such a structure stable, which harmonic phonons can't show."]}, "run_times": {"this_property": ["Our DFT code, r²SCAN single point (20 atoms, 64 k-points): 42 s on 4 vCPUs (AMD EPYC).", "Our DFT code, r²SCAN single point, 285 runs: from 11 s (20 atoms, 64 k-points) to 73 s (40 atoms, 32 k-points) on 16 vCPUs (AMD EPYC), summing to 2.3 h.", "Our DFT code, r²SCAN DFPT permittivity and Born charges with their ground state (20 atoms, 40 k-points, further k-points of its own for the field's response): 4 s on one H100 GPU.", "phonopy, phonon spectrum and thermal properties from given force constants (20 atoms): 6 s on 4 vCPUs (AMD EPYC).", "phonopy, phonon density of states from given force constants (20 atoms): 3 s on 4 vCPUs (AMD EPYC).", "Together these used 37 vCPU-hours and 4 s of an H100."]}}